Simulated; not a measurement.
{"formula": "C4H4IN3", "space_group": "Cmce", "property": "band gap", "method": {"name": "HSE06, without phonons or spin–orbit coupling, but for the values that name the coupling", "program": "dft", "known_error": ""}, "notes": ["The change that spin–orbit coupling makes to the gap is from HSE06 made self-consistent with it.", "Coordinates of k are in the reciprocal axes of the conventional cell."], "structure": {"cell": {"a": 7.794, "b": 8.217, "c": 17.863}, "sites": [["C", "8f", 0, 0.0714, 0.1463], ["C", "8f", 0, 0.1796, 0.9493], ["C", "16g", 0.1523, -0.0052, 0.8805], ["H", "16g", 0.1129, 0.1606, 0.5201], ["H", "16g", 0.2241, 0.0542, 0.3637], ["N", "8f", 0, 0.1904, 0.4947], ["N", "16g", 0.154, 0.1193, 0.9277], ["I", "8f", 0, 0.2664, 0.2211]], "relaxed_in": "r²SCAN+rVV10", "starting_structure": "a measured one from the Crystallography Open Database"}, "values": {"band_gap_eV": 3.56, "gap_type": "direct", "valence_top_at": "zone-boundary point k = (0, 1, 0)", "conduction_bottom_at": "zone-boundary point k = (0, 1, 0)", "least_direct_gap_eV": 3.56, "band_gap_with_spin_orbit_eV": 3.5, "least_direct_gap_with_spin_orbit_eV": 3.5}, "ground_state": {"method": "r²SCAN+rVV10", "program": "dft", "energy_above_hull_meV_per_atom": 257, "band_gap_eV": 2.73, "band_gap_with_spin_orbit_eV": 2.68, "magnetic_order": "none"}, "notes_on_the_results": {"notes": ["The valence bands are as high at a point near k = (0.5, 0, 0), to within 0.01 eV.", "The remaining notes are on the crystal's structure and ground state.", "Its volume ends 6% smaller than in the measured structure from which it began. The calculation leaves out thermal and zero-point expansion."]}, "run_times": {"this_property": ["HSE06 single point with band energies, 2 runs (48 atoms): 16 s (9 k-points, bands at 2 k-points) and 21 s (16 k-points, bands at 4 k-points) on 16 vCPUs (AMD EPYC).", "HSE06+SOC single point with band energies (48 atoms, 9 k-points, bands at 2 k-points): 2.6 min on 32 vCPUs (Intel Xeon).", "Together these used 94 vCPU-minutes."]}}